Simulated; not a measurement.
{"formula": "CdP2", "space_group": "P2_1/c", "property": "relaxed structure and formation energy", "method": {"name": "r²SCAN", "program": "dft", "known_error": "On compounds other than oxides and halides in our tests, it missed measured formation enthalpies by 0.06 eV per atom and volumes by 1.6% on average. Its competing phases and elements may have used any of our builds. Put on one zero, their energies agreed within 0.13 meV per atom in nine of ten, but about one magnetic run in fifty ended in another state."}, "notes": ["A learned potential took the relaxation's first steps, and DFT finished it. No distortion of lower symmetry was looked for, except any that an order of spins or orbitals brings, so the crystal may be unstable against one.", "The hull is built from a list of measured and predicted phases of these elements, in the same method. Most of those were relaxed by a learned potential and then loosely by DFT, which in a few left the potential's cell as it was.", "A label such as Cd1 counts that element's sites, in the structure's order.", "The formation energy is relative to hcp Cd and black P (measured enthalpies usually start from red P or else from white P, which lies higher)."], "structure": {"cell": {"a": 9.502, "b": 7.631, "c": 7.954, "beta": 102.09}, "sites": [["Cd", "4e", 0.0749, 0.244, 0.3922], ["Cd", "4e", 0.3971, 0.5945, 0.2268], ["P", "4e", 0.0956, 0.7427, 0.8998], ["P", "4e", 0.2342, 0.5245, 0.4498], ["P", "4e", 0.244, 0.5213, 0.9183], ["P", "4e", 0.3635, 0.5672, 0.712]], "relaxed_in": "r²SCAN", "before_relaxation": {"source": "a guess, made by putting other elements into another crystal's structure, and relaxing or resizing it with learned potentials", "space_group": "P2_1/c", "cell": {"a": 9.409, "b": 7.699, "c": 7.968, "beta": 102.25}, "sites": [["Cd", "4e", 0.078, 0.2404, 0.3952], ["Cd", "4e", 0.3995, 0.6004, 0.2274], ["P", "4e", 0.0944, 0.748, 0.8979], ["P", "4e", 0.2361, 0.5235, 0.4499], ["P", "4e", 0.2423, 0.5269, 0.9191], ["P", "4e", 0.3641, 0.5667, 0.7135]]}}, "values": {"formation_energy_eV_per_atom": -0.194, "energy_above_hull_meV_per_atom": 10, "cohesive_energy_eV_per_atom": 2.81, "band_gap_eV": 0.73, "gap_is_direct": true, "least_direct_gap_eV": 0.73, "density_g_per_cm3": 4.11, "volume_Å3_per_atom": 23.5, "magnetic_order": "none", "dimensions_of_bonding": 3, "is_polar": false, "nearest_neighbours_Å": {"P–P": 2.19, "Cd–P": 2.54}, "neighbours": {"Cd1": "4 P at 2.54 to 2.61 Å [CdP₄ tetrahedron, angles 103 to 115°]", "Cd2": "4 P (1 at 2.54, 1 at 2.60 and 2 at 2.64 Å) [CdP₄ tetrahedron, angles 97 to 126°]", "P1": "2 P at 2.19 and 2.20 Å (105° apart) and 2 Cd at 2.54 and 2.55 Å", "P2": "2 P at 2.20 and 2.21 Å (104° apart) and 2 Cd at 2.61 and 2.64 Å", "P3": "2 P at 2.19 and 2.21 Å (105° apart) and 2 Cd at 2.57 and 2.64 Å", "P4": "2 P at 2.21 Å (114° apart) and 2 Cd at 2.54 and 2.60 Å"}, "shortest_distances_of_other_pairs_Å": {"Cd–Cd": 3.98}, "lowest_mixture_of_other_formulas": [{"formula": "Cd7P10", "space_group": "Fdd2", "share_of_atoms": 0.63, "formation_energy_eV_per_atom": -0.167, "structure_is_from": "the Materials Project"}, {"formula": "CdP4", "space_group": "P2_1/c", "share_of_atoms": 0.37, "formation_energy_eV_per_atom": -0.142, "structure_is_from": "the Materials Project"}], "energy_above_that_mixture_meV_per_atom": -36}, "measured": ["Measured on CdP2 (phase not stated): band gap 1.93 eV (approximate).", "Measured on CdP2 (P43212): band gap 2.06 eV (single crystal, 300 K).", "Measured on CdP2 (P43212): band gap 2.02 eV (single crystal, 293 K).", "Measured on CdP2 (tetragonal): density 4.19 g/cm³.", "Measured on CdP2 (α, Pna21): density 4.18 g/cm³ (single crystal, X-ray).", "Measured on CdP2 (Pna21): volume 23.07 Å³/atom (diffraction)."], "notes_on_the_results": {"notes": ["Through its 4 P, each Cd shares corners with 4 Cd (Cd–P–Cd 103 to 117°).", "The crystal lies 10 meV per atom above another structure of this formula, one from the Materials Project in space group P4_12_12. That structure has a formation energy of −0.203 eV per atom and 23.4 Å³ per atom, and is listed with 24 atoms in its primitive cell. On its own mesh of k-points, that structure's gap is 1.7 eV in r²SCAN.", "The relaxed crystal is itself among the listed phases, one built by analogy with a form of ZnP₂.", "No moments survive from a start with parallel spins.", "The band gap is direct, at Γ.", "At its size, the gap in r²SCAN is typically 20 to 40% too narrow, by our tests, and can be under half the real one."]}, "run_times": {"relaxation_and_ground_state": ["The learned potential PET-MAD, first guess at the structure, which DFT may not use (24 atoms): 15 s on 4 vCPUs (AMD EPYC).", "r²SCAN single point, 3 runs (24 atoms): from 11 s (18 k-points, spin-polarised) to 18 s (96 k-points) on 16 vCPUs (AMD EPYC), summing to 44 s.", "r²SCAN relaxation (24 atoms, 36 k-points, 5 steps): 15 s on 16 vCPUs (AMD EPYC).", "r²SCAN single point with band energies, 2 runs (24 atoms, 40 k-points): 10 s (bands at 5 k-points) and 29 s (bands at 99 k-points) on 16 vCPUs (AMD EPYC).", "Together these used 27 vCPU-minutes."]}}